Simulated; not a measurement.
{"formula": "AgZnGa3", "space_group": "Cmcm", "property": "relaxed structure and formation energy", "method": {"name": "r²SCAN", "program": "dft", "known_error": "On alloys and other crystals with few anions or none in our tests, it missed measured formation enthalpies by 0.05 eV per atom and volumes by 1.5% on average. Its competing phases and elements may have used any of our builds. Put on one zero, their energies agreed within 0.13 meV per atom in nine of ten, but about one magnetic run in fifty ended in another state."}, "notes": ["A learned potential took the relaxation's first steps, and DFT finished it. No distortion of lower symmetry was looked for, except any that an order of spins or orbitals brings, so the crystal may be unstable against one.", "The hull is built from a list of measured and predicted phases of these elements, in the same method. Most of those were relaxed by a learned potential and then loosely by DFT, which in a few left the potential's cell as it was.", "In our tests the cohesive energies of 22 transition metals missed by 0.4 eV per atom on average, and a compound carries its elements' errors in proportion.", "The states at the Fermi level are averaged over about 0.1 eV.", "A label such as Ga1 counts that element's sites, in the structure's order.", "The formation energy is relative to fcc Ag, hcp Zn and α-Ga.", "Our list of phases has no other structure of this formula, so none was compared."], "values": {"formation_energy_eV_per_atom": 0.076, "energy_above_hull_meV_per_atom": 96, "cohesive_energy_eV_per_atom": 2.5, "band_gap_eV": 0.0, "states_at_fermi_level_per_eV_per_atom": 0.25, "unenhanced_sommerfeld_coefficient_mJ_per_K2_per_mol_of_atoms": 0.58, "density_g_per_cm3": 7.18, "volume_Å3_per_atom": 17.68, "magnetic_order": "none", "dimensions_of_bonding": 3, "is_polar": false, "nearest_neighbours_Å": {"Zn–Ga": 2.6, "Ag–Ga": 2.74}, "neighbours": {"Ag": "8 Ga (4 at 2.74 and 4 at 2.83 Å) and 2 Ag at 2.91 Å", "Zn": "7 Ga (1 at 2.60, 4 at 2.62 and 2 at 2.70 Å) and 2 Zn at 2.91 Å", "Ga1": "1 Zn at 2.60 Å, 4 Ga (2 at 2.70 and 2 at 2.91 Å) and 4 Ag at 2.74 Å", "Ga2": "3 Zn (2 at 2.62 and 1 at 2.70 Å), 5 Ga (1 at 2.70, 2 at 2.91 and 2 at 3.05 Å) and 2 Ag at 2.83 Å"}, "lowest_mixture_of_other_formulas": [{"formula": "Ga", "share_of_atoms": 0.591}, {"formula": "Ag6Zn7", "space_group": "R-3m", "share_of_atoms": 0.354, "formation_energy_eV_per_atom": -0.052, "structure_is_from": "Alexandria"}, {"formula": "Ag4ZnGa", "space_group": "Pnma", "share_of_atoms": 0.054, "formation_energy_eV_per_atom": -0.036, "structure_is_from": "Alexandria"}], "energy_above_that_mixture_meV_per_atom": 96}, "structure": {"cell": {"a": 2.906, "b": 14.843, "c": 8.196}, "sites": [["Ag", "4a", 0, 0, 0], ["Zn", "4c", 0, 0.2506, 0.25], ["Ga", "4c", 0, 0.4255, 0.25], ["Ga", "8f", 0, 0.338, 0.5385]], "relaxed_in": "r²SCAN", "before_relaxation": {"source": "a calculated one from the Alexandria database", "space_group": "Cmcm", "cell": {"a": 2.883, "b": 14.939, "c": 8.637}, "sites": [["Ag", "4a", 0, 0, 0], ["Zn", "4c", 0, 0.2544, 0.25], ["Ga", "4c", 0, 0.429, 0.25], ["Ga", "8f", 0, 0.3361, 0.5393]]}}, "notes_on_the_results": {"notes": ["No lower state came from starting with parallel spins."]}, "run_times": {"relaxation_and_ground_state": ["The learned potential PET-MAD, first guess at the structure, which DFT may not use (10 atoms): 17 s on 4 vCPUs (AMD EPYC).", "r²SCAN single point, 5 runs (10 atoms): from 8 s (192 k-points, light settings) to 19 s (540 k-points) on 4 vCPUs (AMD EPYC), summing to 69 s.", "r²SCAN relaxation, 2 runs (10 atoms): 13 s (240 k-points, 6 steps) and 21 s (540 k-points, 7 steps) on 16 vCPUs (AMD EPYC).", "r²SCAN single point with band energies (10 atoms, 240 k-points, bands at 244 k-points): 11 s on 16 vCPUs (AMD EPYC).", "Together these used 18 vCPU-minutes."]}}